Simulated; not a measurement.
{"formula": "In7GaP8", "space_group": "F-43m", "property": "point defect", "of": {"defect": "interstitial In"}, "method": {"name": "r²SCAN+rVV10 supercell at one k-point, searched from several starting structures in PBEsol, corrected for its size, and set against HSE06's band edges", "program": "VASP 6.6.1, with our DFT code for the band edges and the permittivity, and pydefect 0.10.1 for the correction", "known_error": "This sort of defect wasn't checked systematically, but donors' levels deeper than 0.1 eV were 0.4 eV from measured ones on average, and anion vacancies' 0.6 eV; formation energies were 0.5 eV off for Schottky and Frenkel pairs, nearly all in halides, and a like calculation of neutral oxygen vacancies was 0.8 eV off."}, "notes": ["Charges from +3 to +1 were calculated, in a supercell of 64 atoms whose images lie 11.7 Å apart. There, at one mean-value k-point, away from Γ, VASP relaxed twelve defect structures with PBEsol, and then, with r²SCAN+rVV10, the best at each charge that the defect held. A relaxation stops, often at its first step in the second functional, once it is predicted to gain under 4 meV more in the first or 8 meV in the second, and that gain is counted. One that runs out of steps may have up to 50 meV left. The size correction (after Kumagai and Oba) uses a static permittivity of 12.5."], "caution": "Some of these results are doubtful; see the notes after them.", "values": {"host_band_gap_eV": 1.41, "stable_charges": [3, 2, 1, 0], "further_charges_may_be_stable": true, "transition_levels": [{"charges": "+3/+2", "above_valence_band_eV": 0.25, "below_conduction_band_eV": 1.15}, {"charges": "+2/+1", "above_valence_band_eV": 0.5, "below_conduction_band_eV": 0.9}, {"charges": "+1/0", "above_valence_band_eV": 1.4, "below_conduction_band_eV": 0.01, "kind": "shallow donor"}], "formation_energy_with_fermi_level_at_valence_band_top_eV": {"+3": 0.66, "+2": 0.91, "+1": 1.41, "0": 2.81}, "formation_energy_with_fermi_level_in_mid_gap_eV": 2.12, "growth_for_these_energies": {"favours_the_defect": "most", "chemical_potentials_from_elements_at_0_K_eV": {"In": 0.0}, "in_equilibrium_with": ["the phases into which the crystal would decompose, in its place", "elemental In"]}, "opposite_growth": {"chemical_potentials_from_elements_at_0_K_eV": {"In": -0.7}, "in_equilibrium_with": ["the phases into which the crystal would decompose, in its place", "elemental P", "solid GaP from the Materials Project"], "adds_to_formation_energy_eV": 0.71}, "unpaired_electrons": {"+3": 0, "+2": 1, "+1": 0}, "capture_of_a_carrier": {"charge_before": 2, "captures": "electron", "zero_phonon_line_eV": 0.9, "relaxation_energy_eV": 0.14, "mean_phonon_energy_meV": null, "huang_rhys_factor": null, "classical_barrier_to_nonradiative_capture_eV": null, "emission_peak_if_radiative_eV": 0.76, "emission_width_at_300_K_eV": 0.2}}, "structure": {"cell": {"a": 11.661}, "sites": [["In", "4a", 0, 0, 0], ["In", "24g", 0.0004, 0.25, 0.25], ["Ga", "4b", 0.5, 0.5, 0.5], ["P", "16e", 0.3804, 0.3804, 0.3804], ["P", "16e", 0.875, 0.875, 0.875]], "relaxed_in": "r²SCAN+rVV10", "starting_structure": "an ordered model of a disordered alloy, made by putting other elements into a structure from the Materials Project or the Crystallography Open Database and relaxing it with the learned potential PET-OMat"}, "ground_state": {"method": "r²SCAN+rVV10", "program": "our DFT code", "energy_above_hull_meV_per_atom": 14, "magnetic_order": "none"}, "notes_on_the_results": {"notes": ["Aligned by the mean electrostatic potential, HSE06's valence-band top lies 0.23 eV below r²SCAN+rVV10's, and its conduction-band bottom 0.16 eV above r²SCAN+rVV10's, whose gap is 1.02 eV with the supercell's settings. Unless it is said below, a deep level stays put while those edges move, so its depth changes by that edge's shift.", "The level (+1/0) is shallow: no supercell had that charge, and a hydrogen-like model with a calculated band mass of 0.11 free-electron masses binds it by under 0.01 eV.", "At a charge of +3, it has 4 P at 2.51 to 2.65 Å, and one Ga atom has moved 2.9 Å away from it. At a charge of +2, with one unpaired electron and 33% of the atoms' spin on one Ga, it has 4 P at 2.53 to 2.66 Å, and one Ga atom has moved 2.9 Å away from it. At a charge of +1, it has 4 P at 2.54 to 2.65 Å and 1 Ga at 3.07 Å, and one Ga atom has moved 2.9 Å away from it.", "These energies put the crystal 14 meV per atom above its competing phases of other formulas, which is within the functional's error, so it is taken as level with them, which narrows the chemical potentials' range or fixes them.", "At a charge of +2 the defect can capture an electron from the conduction-band bottom, which frees 0.90 eV. The atoms then move, and give 0.14 eV to phonons, so the emission peaks at 0.76 eV. Of that relaxation, 0.06 eV is the correction for the cell's size, mostly for the ions' polarisation beyond it. The motion and its forces are only those within the cell. They relax too little within the cell for the phonons' energy to be told from noise, but by a classical estimate the band is 0.20 eV wide at half its height at 300 K. As it came, that energy is 30 meV, for a Huang–Rhys factor of 4.6, which is only for information. The two states' parabolas cross 1.1 eV up, which is the classical barrier to capture without light. Any error in HSE06's gap passes into these energies. With so little relaxation the barrier can't be told from noise either. In our tests in GaN, this method's emission peaks were 0.15 to 0.9 eV too low.", "No run was made at a charge of 0, so a deeper state there isn't ruled out. No run was made at a negative charge, since the search stops where PBEsol shows no level of the defect's own for more electrons, so such a state isn't ruled out. That near the valence-band top, and at so high a charge, (+3/+2) may not lie in the gap at all, given the error of the correction for the cell's size. Not every starting structure settled in the search for a distortion that traps an electron at a charge of +3, so a lower state at a charge of +2 may have been missed. At charges of +3 and +1, five of the structures began with this In exchanged with a nearby Ga, or in a further void, between cations. Low-lying results were relaxed at neighbouring charges too. The promising ones were relaxed with r²SCAN+rVV10 too, and were to count only where they lay over 0.05 eV below the best other structure. In VASP's runs with r²SCAN+rVV10, those led to a lower structure than the rest of the search did, by 0.42 eV at +3, 0.73 eV at +2 and 0.51 eV at +1. At +3, +2 and +1 this In has taken the place of one Ga, and lies 0.14 to 0.21 Å from that site. So the defect is there really In on Ga's site, with an interstitial Ga 3.07 to 3.13 Å away. At +3 that Ga has 4 P at 2.44 Å. No barrier between the forms was calculated, so a higher one may persist, with other levels. With a shallow or a trapped carrier, the defect keeps the form that it has at the charge which binds that carrier. The distortions that might trap a carrier at +3 were sought only on the In and the atoms nearest it, which needn't include the displaced Ga. Once this In has the site of one Ga, and that atom lies about 4.5 Å away or more, the two are taken as separate defects, and aren't counted here. Those may together cost less.", "Where this defect's charge is +3 or +2, an atom has left its site, or a carrier lies some way off, so the defect has no clear centre. The size correction's point charge is then put at whichever of several places, among the defect's parts, makes the correction largest. One point charge describes so extended a defect only roughly, so those energies and their levels are less sure.", "The size correction reaches 1.6 eV, so the energy at a charge of +3 is less sure. Each charge's spin was chosen in PBEsol, at a k-point that splits degenerate levels, so a higher one may be the true one. Only its likeliest places were calculated, so a lower one may have been missed. Only the nearest neighbours are listed, so longer bonds may be left out.", "The remaining notes are on the crystal's structure and ground state.", "At its size, the gap in r²SCAN+rVV10 is typically 20 to 40% too narrow, by our tests, and can be under half the real one."]}, "run_times": {"this_property": ["Our DFT code, r²SCAN single point, 2 runs (16 atoms): 5 s (3×3×3 k-mesh) and 8 s (5×5×5 k-mesh) on 4 vCPUs (AMD EPYC).", "Our DFT code, r²SCAN single point with band energies, 3 runs (16 atoms): from 6 s (3×3×3 k-mesh, bands at 2 k-points) to 12 s (3×3×3 k-mesh, bands at 22 k-points) on 4 vCPUs (AMD EPYC), summing to 28 s.", "Our DFT code, HSE06 single point (16 atoms, 4×4×4 k-mesh): 46 s on 16 vCPUs (AMD EPYC).", "Our DFT code, r²SCAN DFPT Γ-point phonons, permittivity and Born charges with their ground state (16 atoms, 4×4×4 k-mesh, 6×6×6 k-mesh for the density and further k-points of its own for the field's response): 83 s on 16 vCPUs (AMD EPYC).", "pydefect, finite-size charge corrections, 20 runs: 2 to 5 s each on 4 vCPUs (AMD EPYC), summing to 57 s.", "Its runs, timed or not, include those on the perfect crystal, and any on an element, but not those behind its hull of competing phases."]}}